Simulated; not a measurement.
{"formula": "Li2ZnCl4", "space_group": "Fd-3m", "property": "relaxed structure and formation energy", "method": {"name": "r²SCAN", "program": "dft", "known_error": "On oxides and halides in our tests, it missed measured formation enthalpies by 0.07 eV per atom and volumes by 1% on average. Its competing phases and elements may have used one too. Put on one zero, their energies agreed within 0.13 meV per atom in nine of ten, but about one magnetic run in fifty ended in another state."}, "notes": ["A learned potential took the relaxation's first steps, and DFT finished it. No distortion of lower symmetry was looked for, except any that an order of spins or orbitals brings, so the crystal may be unstable against one.", "The hull is built from a list of measured and predicted phases of these elements, in the same method. Most of those were relaxed by a learned potential and then loosely by DFT, which in a few left the potential's cell as it was.", "The formation energy is relative to bcc Li, hcp Zn and Cl₂ molecules.", "The gap of a halide in r²SCAN is typically 25 to 35% too narrow, by our tests."], "structure": {"origin_choice": 2, "cell": {"a": 10.318}, "sites": [["Li", "16c", 0, 0, 0], ["Zn", "8b", 0.375, 0.375, 0.375], ["Cl", "32e", 0.247, 0.247, 0.247]], "relaxed_in": "r²SCAN", "before_relaxation": {"source": "a measured one from the Crystallography Open Database", "space_group": "Fd-3m", "origin_choice": 2, "cell": {"a": 10.346}, "sites": [["Li", "16c", 0, 0, 0], ["Zn", "8b", 0.375, 0.375, 0.375], ["Cl", "32e", 0.2471, 0.2471, 0.2471]]}}, "values": {"formation_energy_eV_per_atom": -1.779, "energy_above_hull_meV_per_atom": 0, "cohesive_energy_eV_per_atom": 3.18, "band_gap_eV": 4.95, "gap_is_direct": true, "least_direct_gap_eV": 4.95, "density_g_per_cm3": 2.67, "volume_Å3_per_atom": 19.61, "magnetic_order": "none", "dimensions_of_bonding": 3, "is_polar": false, "nearest_neighbours_Å": {"Zn–Cl": 2.29, "Li–Cl": 2.55}, "neighbours": {"Li": "6 Cl at 2.55 Å [LiCl₆ octahedron]", "Zn": "4 Cl at 2.29 Å [ZnCl₄ tetrahedron]", "Cl": "1 Zn at 2.29 Å and 3 Li at 2.55 Å"}, "shortest_distances_of_other_pairs_Å": {"Li–Li": 3.65}, "lowest_mixture_of_other_formulas": [{"formula": "LiCl", "space_group": "Fm-3m", "share_of_atoms": 0.571, "formation_energy_eV_per_atom": -2.071, "structure_is_from": "the Materials Project"}, {"formula": "ZnCl2", "space_group": "I-42d", "share_of_atoms": 0.429, "formation_energy_eV_per_atom": -1.381, "structure_is_from": "the Materials Project"}], "energy_above_that_mixture_meV_per_atom": -4}, "measured": ["Measured at an unlisted temperature: a = 10.346 Å (Zeitschrift für Kristallographie 211, 819, 1996; COD 8103840). The relaxed volume is 0.8% smaller. In the measured cell, the relaxed fractional coordinates put every atom within 0.01 Å of its measured place.", "Measured: volume 19.77 Å³/atom (diffraction)."], "notes_on_the_results": {"notes": ["Through its 6 Cl, Li shares edges with 6 Li, and corners with 6 Zn. Through its 4 Cl, Zn shares corners with 12 Li.", "Another structure of this formula, a measured one (COD 1517837) in space group Pnma, lies 1 meV per atom above the crystal, which counts as a tie, and its volume is about 4% larger.", "The relaxed crystal is itself among the listed phases, one from the Materials Project, and the Materials Project or the COD lists a sample in its space group.", "No moments survive from a start with parallel spins.", "The band gap is direct, at Γ."]}, "run_times": {"relaxation_and_ground_state": ["r²SCAN single point, 2 runs (14 atoms): 8 s (4×4×4 k-mesh, spin-polarised) and 8 s (5×5×5 k-mesh) on 4 vCPUs (AMD EPYC).", "r²SCAN relaxation (14 atoms, 4×4×4 k-mesh, 5 steps): 11 s on 4 vCPUs (AMD EPYC).", "r²SCAN single point with band energies, 2 runs (14 atoms, 4×4×4 k-mesh): 6 s (bands at 9 k-points) and 9 s (bands at 20 k-points) on 4 vCPUs (AMD EPYC).", "Together these used 2.8 vCPU-minutes."]}}